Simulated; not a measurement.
{"formula": "Y3Ga5SiO14", "space_group": "P3", "property": "electronic permittivity and Born charges", "method": {"name": "HSE06 perturbation theory, with the ions held, on the structure from r²SCAN", "program": "dft", "known_error": "In our tests of HSE06 on 19 crystals without moments, the electronic permittivity was typically 2% from the measured one, and at worst 35% too low."}, "notes": ["The indices and the reflectance, at normal incidence, hold well below the gap and above the vibrations, and the polarisability is by Clausius and Mossotti's relation. A single permittivity is a mean over directions, and the single index and the reflectance follow from the mean electronic permittivity. The principal indices are listed lowest first, and the birefringence is their spread.", "Tensors have x along a and y in the plane of a and b, and a Born tensor is that of the atom at its site's listed position, with a row for each direction of the field. An element's sites are numbered in the structure's order.", "The structure's stability wasn't tested in HSE06.", "The remaining notes are on the crystal's structure and ground state.", "The gap in r²SCAN is typically 20 to 30% too narrow, by our tests."], "structure": {"cell": {"a": 7.932, "c": 5.017}, "sites": [["Y", "3d", 0.3152, 0.072, 0], ["Ga", "1a", 0, 0, 0.4573], ["Ga", "1b", "1/3", "2/3", 0.9866], ["Ga", "3d", 0.0937, 0.6643, 0.4845], ["Si", "1c", "2/3", "1/3", 0.5403], ["O", "1a", 0, 0, 0.8141], ["O", "1c", "2/3", "1/3", 0.2181], ["O", "3d", 0.0203, 0.8107, 0.2717], ["O", "3d", 0.1075, 0.5119, 0.2258], ["O", "3d", 0.182, 0.4397, 0.7463], ["O", "3d", 0.4704, 0.3191, 0.6747]], "relaxed_in": "r²SCAN", "starting_structure": "a guess, made by putting other elements into another crystal's structure, and relaxing or resizing it with learned potentials"}, "values": {"electronic_permittivity": 3.45, "refractive_index": 1.86, "principal_refractive_indices": [1.848, 1.848, 1.875], "birefringence": 0.027, "reflectance_below_the_gap": 0.09, "electronic_polarisability_Å3_per_formula_unit": 29.3, "electronic_permittivity_tensor": [[3.41, 0, 0], [0, 3.41, 0], [0, 0, 3.51]], "born_charges_e": [{"site": "Y", "mean": 3.8, "tensor": [[3.84, -0.34, -0.05], [-0.37, 3.84, 0.01], [0, 0.04, 3.72]]}, {"site": "Ga1", "mean": 2.61, "tensor": [[2.45, 0.06, 0], [-0.06, 2.45, 0], [0, 0, 2.92]]}, {"site": "Ga2", "mean": 3.17, "tensor": [[3.06, -0.05, 0], [0.05, 3.06, 0], [0, 0, 3.39]]}, {"site": "Ga3", "mean": 3.07, "tensor": [[3.16, -0.07, 0.04], [-0.04, 2.94, -0.18], [0.03, -0.03, 3.11]]}, {"site": "Si", "mean": 3.09, "tensor": [[3.08, -0.03, 0], [0.03, 3.08, 0], [0, 0, 3.1]]}, {"site": "O1", "mean": -2.06, "tensor": [[-1.95, -0.1, 0], [0.1, -1.95, 0], [0, 0, -2.3]]}, {"site": "O2", "mean": -1.92, "tensor": [[-1.74, 0.05, 0], [-0.05, -1.74, 0], [0, 0, -2.27]]}, {"site": "O3", "mean": -2.11, "tensor": [[-2.25, 0.13, -0.34], [0.24, -2.07, -0.02], [-0.3, -0.04, -2.02]]}, {"site": "O4", "mean": -2.17, "tensor": [[-1.89, -0.08, 0.28], [-0.12, -2.39, -0.41], [0.17, -0.43, -2.23]]}, {"site": "O5", "mean": -2.17, "tensor": [[-1.92, -0.2, 0.4], [-0.24, -2.25, 0.01], [0.45, 0.13, -2.33]]}, {"site": "O6", "mean": -2.05, "tensor": [[-2.48, 0.12, 0.08], [0.04, -1.81, 0.37], [0.09, 0.37, -1.86]]}]}, "ground_state": {"method": "r²SCAN", "program": "dft", "energy_above_hull_meV_per_atom": 56, "magnetic_order": "none"}, "run_times": {"this_property": ["HSE06 single point (23 atoms, 9 k-points): 13 s on 16 vCPUs (Intel Xeon).", "HSE06 DFPT permittivity and Born charges with their ground state (23 atoms, 9 k-points, further k-points of its own for the field's response): 68 s on 16 vCPUs (Intel Xeon).", "Together these used 22 vCPU-minutes."]}}